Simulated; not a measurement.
{"formula": "NaFeIn2F6", "space_group": "Fm-3m", "property": "magnetic ground state among collinear orders", "method": {"name": "r²SCAN+U (U = 2.5 eV on Fe)", "program": "dft", "known_error": "On oxides and halides with a U in our tests, it told rightly whether a magnet has a net moment or is an antiferromagnet in 158 of 184, missed measured ordered moments by 0.3 μB on average, and gave an order to 10 of 11 that really have none. Its competing phases and elements may have used any of our builds. Put on one zero, their energies agreed within 0.13 meV per atom in nine of ten, but about one magnetic run in fifty ended in another state."}, "notes": ["The moments are spins alone, and a site's is that within a sphere whose radius is about 0.4 of its atom's shortest bond.", "In our tests on five chlorides and bromides, the gap in r²SCAN with a U was up to 1.5 eV too narrow. We have tested no fluoride, whose gap may be several eV too narrow."], "caution": "Some of these results are doubtful; see the notes after them.", "structure": {"cell": {"a": 8.451}, "sites": [["Na", "4a", 0, 0, 0], ["Fe", "4b", 0.5, 0.5, 0.5], ["In", "8c", 0.25, 0.25, 0.25], ["F", "24e", 0.2695, 0, 0]], "relaxed_in": "r²SCAN+U (U = 2.5 eV on Fe)", "starting_structure": "a calculated one from the Alexandria database"}, "values": {"magnetic_order": "antiferromagnetic", "kind_of_order_is_decided_in_this_method": true, "net_moment_μB_per_formula_unit": 0.0, "site_moments_μB": {"Fe": [4.09, -4.09], "F": [0.09, -0.09]}, "list_of_orders": [{"order": "the ground state's order (spins opposed in 2/3 of the Fe–Fe pairs at 5.98 Å)", "energy_meV_per_magnetic_atom": -0.9}, {"order": "spins opposed in half of the Fe–Fe pairs at 5.98 Å", "energy_meV_per_magnetic_atom": -0.8}, {"order": "parallel spins", "energy_meV_per_magnetic_atom": 0}, {"order": "no moments", "energy_meV_per_magnetic_atom": 2962}]}, "ground_state": {"method": "r²SCAN+U", "program": "dft", "energy_above_hull_meV_per_atom": 122}, "notes_on_the_results": {"notes": ["By their coarse meshes of k-points, the list's energies can be several meV off.", "The lowest orders that were compared lie within 1 meV per magnetic atom of each other, so in this method the crystal would order only below about 10 K, if at all, unless other pairs of spins couple more strongly.", "Spins are opposed in 2/3 of the Fe–Fe pairs at 5.98 Å and in none at 8.45 Å. The spins form alternating (100) layers, 4.2 Å apart.", "This is the lowest state found from four collinear starts. The list's distances and energies, per Fe, are from rougher runs with fewer k-points, on the structure relaxed from parallel spins. With the full k-points, and relaxed only where that promised a gain, this state lies 0.9 meV per Fe below parallel spins. Relaxing this order promised next to no gain, so its structure is the one to which the parallel start relaxed. In the list, the state at +2962 is a metal."]}}